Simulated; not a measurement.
{"formula": "Cu2InAlS4", "space_group": "I-4", "property": "surface energy and band edges", "of": {"face": "(1 0 1)", "terminations": ["S, with In at 0.62 Å, S at 1.27 Å and Al at 1.82 Å beneath it as cut", "Cu, with S at 0.73 Å beneath it as cut"]}, "method": {"name": "r²SCAN on a slab, with HSE06 for the band edges that are marked so", "program": "dft", "known_error": "In our tests on ten faces, ionisation energies were on average 0.4 eV off in HSE06 and 0.8 in r²SCAN, and up to 1.1 and 1.7 too low (MgO), and seven faces' affinities 0.3 and 0.4 eV off on average, and up to 0.9 and 1.2; the surface energy is untested."}, "notes": ["The cut breaks 9.2 Cu–S (2.30 to 2.32 Å) and 3.1 In–S (2.48 Å) bonds per nm², for the two new faces together.", "The slab's two sides differ, so its energy and stress are their means, and any pair of numbers is in the order of the terminations.", "The slab is bare and stoichiometric. A learned potential (PET-OMat) chose its cut and starting positions, from which r²SCAN relaxed it, with its middle held. A reconstruction may have been missed.", "The remaining notes are on the crystal's structure and ground state.", "r²SCAN puts Cu's and Ag's filled d levels too high, so such a compound's gap is typically 0.6 to 1.1 eV too narrow, and can close."], "caution": "Some of these results are doubtful; see the notes after them.", "values": {"mean_surface_energy_J_per_m2": 0.54, "ionisation_energy_eV": [5.45, 5.39], "electron_affinity_eV": [4.28, 4.22], "ionisation_energy_hse06_eV": [6.11, 6.09], "electron_affinity_hse06_eV": [4.04, 4.02], "mean_tensile_surface_stress_averaged_over_directions_N_per_m": -0.1, "outer_atoms_move_out_from_slab_middle_A": [{"S": 0.03}, {"Cu": -0.93}]}, "structure": {"cell": {"a": 5.406, "c": 10.805}, "sites": [["Cu", "2a", 0, 0, 0], ["Cu", "2c", 0, 0.5, 0.25], ["In", "2b", 0, 0, 0.5], ["Al", "2d", 0, 0.5, 0.75], ["S", "8g", 0.2319, 0.2399, 0.8674]], "relaxed_in": "r²SCAN", "starting_structure": "a calculated one from the Materials Project", "slab": {"atoms": 40, "thickness_A": 24.2, "surface_cell": {"a": 5.41, "b": 6.62, "gamma": 114.1}}}, "ground_state": {"method": "r²SCAN", "program": "dft", "energy_above_hull_meV_per_atom": 5, "magnetic_order": "none"}, "notes_on_the_results": {"notes": ["Relaxing moves Cu atoms by up to 1.1 Å, so the values are of a face that has rearranged, and may no longer end as it was cut.", "Another cut of this face gives 0.59 J/m², as the mean of its two sides."]}, "run_times": {"this_property": ["The learned potential PET-OMat, first guess at the structure, which DFT may not use (8 atoms): 10 s on 4 vCPUs (Intel Xeon).", "The learned potential PET-OMat, screening and relaxations of candidate slabs, 4 runs (at most 128 atoms): from 51 s (1 face) to 5.0 min (14 faces) on 16 vCPUs, summing to 9.7 min.", "r²SCAN single point, 15 runs: from 16 s (24 atoms, 16 k-points, cell with vacuum) to 3.0 min (72 atoms, 40 k-points, cell with vacuum) on 16 vCPUs (AMD EPYC), summing to 12 min.", "r²SCAN single point, 5 runs: from 13 s (8 atoms, 96 k-points) to 22 s (24 atoms, 6 k-points, cell with vacuum) on 4 vCPUs (AMD EPYC), summing to 90 s.", "r²SCAN single point, 5 runs: from 6 s (8 atoms, 80 k-points) to 73 s (24 atoms, 16 k-points, cell with vacuum) on 4 vCPUs, summing to 3.2 min.", "r²SCAN single point (48 atoms, 12 k-points, cell with vacuum): 4 s on one H100 GPU.", "r²SCAN relaxation in a fixed cell, 2 runs (24 atoms, 9 k-points, cell with vacuum): 34 s (5 steps) and 2.1 min (6 steps) on 4 vCPUs.", "r²SCAN relaxation in a fixed cell (48 atoms, 6 k-points, cell with vacuum, 5 steps): 47 s on 16 vCPUs (Intel Xeon).", "r²SCAN relaxation in a fixed cell, 5 runs (cell with vacuum): from 16 s (24 atoms, 9 k-points, 5 steps) to 85 s (72 atoms, 10 k-points, 5 steps) on 16 vCPUs (AMD EPYC), summing to 3.0 min.", "r²SCAN single point with band energies, 4 runs (cell with vacuum): from 51 s (40 atoms, 16 k-points, bands at 20 k-points) to 2.4 min (72 atoms, 12 k-points, bands at 22 k-points) on 16 vCPUs (AMD EPYC), summing to 5.4 min.", "r²SCAN single point with band energies, 2 runs (8 atoms, bands at 1 k-point): 7 s (4×4×4 k-mesh) and 8 s (5×5×5 k-mesh) on 4 vCPUs (AMD EPYC).", "HSE06 single point (8 atoms, 5×5×5 k-mesh): 12 s on 16 vCPUs (AMD EPYC).", "HSE06 single point, 4 runs (cell with vacuum): from 27 s (24 atoms, 4 k-points) to 3.0 min (48 atoms, 6 k-points) on 16 vCPUs (AMD EPYC), summing to 4.6 min.", "Together these used 10 vCPU-hours and 4 s of an H100.", "These runs were for 5 cuts of its faces together."]}}